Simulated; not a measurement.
{"material": "amorphous La₀.₈Ti₀.₂O₁.₆ on GaN", "family": "amorphous insulators on GaN and silicon carbide", "design": {"channel": "GaN", "host": "La", "guest": "Ti", "share": 0.2, "nitrogen": 0}, "what": "one periodic stack of amorphous La₀.₈Ti₀.₂O₁.₆ and GaN(0001), with two interfaces", "formula": "Ga120La32Ti8H18N120O73", "method": "Quenched from the melt with the learned potential PET-MAD, and partly relaxed in r²SCAN with the channel's inner planes held. The barriers use this stack's line-up, HSE06 edges for the channel, and dielectric-dependent PBE0 edges for the vibrating glass. The channel is two mirrored halves, whose backs are capped with hydrogen and face each other across a gap.", "check_against_measurements": {"summary": "Barriers for holes were compared with 18 photoemission values from three groups, mostly of simple oxides on GaN. A change of insulator within one group's values was 0.63 eV off, against 1.03 eV for predicting no change, but among the metal oxides alone it was hardly better than predicting no change. Barriers for electrons failed the same check (1.6 eV off, no better than no change), and oxynitrides, the interface's own dipole and the other properties are unchecked.", "properties": {"barrier for holes": {"bar": "missed, with an error in a change of 0.63 eV, where 0.5 was allowed and predicting no change gives 1.03", "least_change_taken_as_resolved": "0.65 eV"}}, "failed": {"barrier for electrons": "an error in a change of 1.63 eV, against a bar of 0.50 and 1.60 for predicting no change"}}, "known_limit": "Against 12 measured cases on GaN and SiC, ten of this method's conduction edges were within about 0.8 eV, as often high as low. MgO's was about 3 eV too low, and that of an oxide of Al and Ti 1.5 eV too high. So a change in the barrier for electrons between insulators was no better than predicting none.", "caveats": ["By our own rule, a cell is partly crystallised if its cations' strongest Bragg peak is over half a perfect crystal's. Glassy ones have 0.15 to 0.4 of it, and some lie between.", "The hybrid's gaps of these glasses can miss those of real films by about 2 eV either way. Silica's is 9.9 eV against a measured 8.9 (Afanas'ev and Stesmans, 2000), and MgO's barriers on GaN are 2.3 eV for holes and 0.1 for electrons, against a measured 1.2 and 2.8 (Supardan and colleagues, 2019)."], "against_photoemission": "This very pair wasn't compared. In the check's La₂O₃ on GaN, the barrier for holes is 0.97 eV below one group's measured value. This design may miss by another amount.", "quench_ps": 13.8, "partly_crystallised": false, "strongest_bragg_peak_of_the_cations": 0.367, "barriers_ev": {"electrons": 1.94, "holes": 0.36}, "r2scan_gap_at_one_k_point_ev": 1.864, "largest_force_left_ev_angstrom": 0.294, "structure_from_learned_potential": {"lattice_angstrom": [[9.567, 5.524, 0.0], [-9.567, 5.524, 0.0], [0.0, 0.0, 47.658]], "sites_fractional": [["Ga", 0.9983, 0.4925, 0.5887], ["Ga", 0.1677, 0.833, 0.5889], ["Ga", 0.9991, 0.9965, 0.5886], ["Ga", 0.1687, 0.3311, 0.5901], ["Ga", 0.3367, 0.6657, 0.5916], ["Ga", 0.3349, 0.1646, 0.5877], ["Ga", 0.5041, 0.5013, 0.5906], ["Ga", 0.6649, 0.831, 0.5789], ["Ga", 0.4985, 0.0004, 0.5894], ["Ga", 0.6675, 0.3313, 0.5876], ["Ga", 0.8393, 0.666, 0.59], ["Ga", 0.8293, 0.1611, 0.5874], ["N", 0.1669, 0.6625, 0.5768], ["N", 0.3334, 0.9976, 0.5745], ["N", 0.1667, 0.1647, 0.576], ["N", 0.335, 0.4987, 0.5767], ["N", 0.4983, 0.8335, 0.5751], ["N", 0.5012, 0.3347, 0.5754], ["N", 0.671, 0.6659, 0.575], ["N", 0.8338, 0.9977, 0.5739], ["N", 0.6656, 0.1641, 0.5746], ["N", 0.8347, 0.4984, 0.5756], ["N", 0.0008, 0.8314, 0.575], ["N", 0.0006, 0.3278, 0.5753], ["Ga", 0.1667, 0.6661, 0.5351], ["Ga", 0.3329, 0.9995, 0.534], ["Ga", 0.1669, 0.167, 0.5345], ["Ga", 0.3335, 0.4999, 0.5353], ["Ga", 0.4966, 0.8333, 0.5334], ["Ga", 0.5, 0.3336, 0.5343], ["Ga", 0.6673, 0.6635, 0.5334], ["Ga", 0.8359, 0.002, 0.5327], ["Ga", 0.6662, 0.1662, 0.5339], ["Ga", 0.8339, 0.5, 0.5343], ["Ga", 0.0002, 0.8328, 0.5343], ["Ga", 0.0009, 0.3333, 0.5343], ["N", 0.0, 0.5, 0.5208], ["N", 0.1667, 0.8333, 0.5208], ["N", 0.0, 0.0, 0.5208], ["N", 0.1667, 0.3333, 0.5208], ["N", 0.3333, 0.6667, 0.5208], ["N", 0.3333, 0.1667, 0.5208], ["N", 0.5, 0.5, 0.5208], ["N", 0.6667, 0.8333, 0.5208], ["N", 0.5, 0.0, 0.5208], ["N", 0.6667, 0.3333, 0.5208], ["N", 0.8333, 0.6667, 0.5208], ["N", 0.8333, 0.1667, 0.5208], ["Ga", 0.0, 0.5, 0.4797], ["Ga", 0.1667, 0.8333, 0.4797], ["Ga", 0.0, 0.0, 0.4797], ["Ga", 0.1667, 0.3333, 0.4797], ["Ga", 0.3333, 0.6667, 0.4797], ["Ga", 0.3333, 0.1667, 0.4797], ["Ga", 0.5, 0.5, 0.4797], ["Ga", 0.6667, 0.8333, 0.4797], ["Ga", 0.5, 0.0, 0.4797], ["Ga", 0.6667, 0.3333, 0.4797], ["Ga", 0.8333, 0.6667, 0.4797], ["Ga", 0.8333, 0.1667, 0.4797], ["N", 0.1667, 0.6667, 0.4663], ["N", 0.3333, 1.0, 0.4663], ["N", 0.1667, 0.1667, 0.4663], ["N", 0.3333, 0.5, 0.4663], ["N", 0.5, 0.8333, 0.4663], ["N", 0.5, 0.3333, 0.4663], ["N", 0.6667, 0.6667, 0.4663], ["N", 0.8333, 1.0, 0.4663], ["N", 0.6667, 0.1667, 0.4663], ["N", 0.8333, 0.5, 0.4663], ["N", 0.0, 0.8333, 0.4663], ["N", 1.0, 0.3333, 0.4663], ["Ga", 0.1667, 0.6667, 0.4252], ["Ga", 0.3333, 1.0, 0.4252], ["Ga", 0.1667, 0.1667, 0.4252], ["Ga", 0.3333, 0.5, 0.4252], ["Ga", 0.5, 0.8333, 0.4252], ["Ga", 0.5, 0.3333, 0.4252], ["Ga", 0.6667, 0.6667, 0.4252], ["Ga", 0.8333, 1.0, 0.4252], ["Ga", 0.6667, 0.1667, 0.4252], ["Ga", 0.8333, 0.5, 0.4252], ["Ga", 0.0, 0.8333, 0.4252], ["Ga", 1.0, 0.3333, 0.4252], ["N", 0.0, 0.5, 0.4118], ["N", 0.1667, 0.8333, 0.4118], ["N", 0.0, 0.0, 0.4118], ["N", 0.1667, 0.3333, 0.4118], ["N", 0.3333, 0.6667, 0.4118], ["N", 0.3333, 0.1667, 0.4118], ["N", 0.5, 0.5, 0.4118], ["N", 0.6667, 0.8333, 0.4118], ["N", 0.5, 0.0, 0.4118], ["N", 0.6667, 0.3333, 0.4118], ["N", 0.8333, 0.6667, 0.4118], ["N", 0.8333, 0.1667, 0.4118], ["Ga", 0.0, 0.5, 0.3707], ["Ga", 0.1667, 0.8333, 0.3707], ["Ga", 0.0, 0.0, 0.3707], ["Ga", 0.1667, 0.3333, 0.3707], ["Ga", 0.3333, 0.6667, 0.3707], ["Ga", 0.3333, 0.1667, 0.3707], ["Ga", 0.5, 0.5, 0.3707], ["Ga", 0.6667, 0.8333, 0.3707], ["Ga", 0.5, 0.0, 0.3707], ["Ga", 0.6667, 0.3333, 0.3707], ["Ga", 0.8333, 0.6667, 0.3707], ["Ga", 0.8333, 0.1667, 0.3707], ["N", 0.1667, 0.6667, 0.3573], ["N", 0.3333, 1.0, 0.3573], ["N", 0.1667, 0.1667, 0.3573], ["N", 0.3333, 0.5, 0.3573], ["N", 0.5, 0.8333, 0.3573], ["N", 0.5, 0.3333, 0.3573], ["N", 0.6667, 0.6667, 0.3573], ["N", 0.8333, 1.0, 0.3573], ["N", 0.6667, 0.1667, 0.3573], ["N", 0.8333, 0.5, 0.3573], ["N", 0.0, 0.8333, 0.3573], ["N", 1.0, 0.3333, 0.3573], ["H", 0.3333, 1.0, 0.3359], ["H", 0.1667, 0.1667, 0.3359], ["H", 0.3333, 0.5, 0.3359], ["H", 0.5, 0.8333, 0.3359], ["H", 0.6667, 0.6667, 0.3359], ["H", 0.6667, 0.1667, 0.3359], ["H", 0.8333, 0.5, 0.3359], ["H", 0.0, 0.8333, 0.3359], ["H", 1.0, 0.3333, 0.3359], ["Ga", 0.0052, 0.5148, 0.0021], ["Ga", 0.1636, 0.8389, 0.0005], ["Ga", 0.0072, 0.0194, 0.001], ["Ga", 0.1515, 0.3106, 0.0003], ["Ga", 0.33, 0.6622, 0.0076], ["Ga", 0.3405, 0.17, 0.0004], ["Ga", 0.5012, 0.4963, 0.995], ["Ga", 0.6729, 0.8317, 0.9987], ["Ga", 0.496, 0.9919, 0.998], ["Ga", 0.6744, 0.3334, 0.9965], ["Ga", 0.8333, 0.6651, 0.9996], ["Ga", 0.8314, 0.162, 0.0078], ["N", 0.1716, 0.6764, 0.0157], ["N", 0.336, 0.9999, 0.0131], ["N", 0.1768, 0.1677, 0.0165], ["N", 0.325, 0.489, 0.0102], ["N", 0.5022, 0.8281, 0.013], ["N", 0.5094, 0.3372, 0.0119], ["N", 0.6632, 0.6621, 0.0121], ["N", 0.8324, 0.9969, 0.0152], ["N", 0.662, 0.1605, 0.0125], ["N", 0.8335, 0.4989, 0.0144], ["N", 0.9958, 0.8412, 0.0127], ["N", 0.9982, 0.3369, 0.0131], ["Ga", 0.1661, 0.6685, 0.0563], ["Ga", 0.3335, 0.0002, 0.0541], ["Ga", 0.1682, 0.166, 0.0561], ["Ga", 0.3336, 0.4963, 0.0543], ["Ga", 0.5027, 0.8353, 0.0549], ["Ga", 0.502, 0.3345, 0.0532], ["Ga", 0.666, 0.6653, 0.0534], ["Ga", 0.8332, 0.9974, 0.056], ["Ga", 0.6637, 0.1668, 0.0546], ["Ga", 0.8319, 0.4993, 0.0546], ["Ga", 0.9989, 0.834, 0.0541], ["Ga", 0.0015, 0.3357, 0.0554], ["N", 0.0, 0.5, 0.0679], ["N", 0.1667, 0.8333, 0.0679], ["N", 0.0, 0.0, 0.0679], ["N", 0.1667, 0.3333, 0.0679], ["N", 0.3333, 0.6667, 0.0679], ["N", 0.3333, 0.1667, 0.0679], ["N", 0.5, 0.5, 0.0679], ["N", 0.6667, 0.8333, 0.0679], ["N", 0.5, 0.0, 0.0679], ["N", 0.6667, 0.3333, 0.0679], ["N", 0.8333, 0.6667, 0.0679], ["N", 0.8333, 0.1667, 0.0679], ["Ga", 0.0, 0.5, 0.109], ["Ga", 0.1667, 0.8333, 0.109], ["Ga", 0.0, 0.0, 0.109], ["Ga", 0.1667, 0.3333, 0.109], ["Ga", 0.3333, 0.6667, 0.109], ["Ga", 0.3333, 0.1667, 0.109], ["Ga", 0.5, 0.5, 0.109], ["Ga", 0.6667, 0.8333, 0.109], ["Ga", 0.5, 0.0, 0.109], ["Ga", 0.6667, 0.3333, 0.109], ["Ga", 0.8333, 0.6667, 0.109], ["Ga", 0.8333, 0.1667, 0.109], ["N", 0.1667, 0.6667, 0.1224], ["N", 0.3333, 1.0, 0.1224], ["N", 0.1667, 0.1667, 0.1224], ["N", 0.3333, 0.5, 0.1224], ["N", 0.5, 0.8333, 0.1224], ["N", 0.5, 0.3333, 0.1224], ["N", 0.6667, 0.6667, 0.1224], ["N", 0.8333, 1.0, 0.1224], ["N", 0.6667, 0.1667, 0.1224], ["N", 0.8333, 0.5, 0.1224], ["N", 0.0, 0.8333, 0.1224], ["N", 1.0, 0.3333, 0.1224], ["Ga", 0.1667, 0.6667, 0.1635], ["Ga", 0.3333, 1.0, 0.1635], ["Ga", 0.1667, 0.1667, 0.1635], ["Ga", 0.3333, 0.5, 0.1635], ["Ga", 0.5, 0.8333, 0.1635], ["Ga", 0.5, 0.3333, 0.1635], ["Ga", 0.6667, 0.6667, 0.1635], ["Ga", 0.8333, 1.0, 0.1635], ["Ga", 0.6667, 0.1667, 0.1635], ["Ga", 0.8333, 0.5, 0.1635], ["Ga", 0.0, 0.8333, 0.1635], ["Ga", 1.0, 0.3333, 0.1635], ["N", 0.0, 0.5, 0.1769], ["N", 0.1667, 0.8333, 0.1769], ["N", 0.0, 0.0, 0.1769], ["N", 0.1667, 0.3333, 0.1769], ["N", 0.3333, 0.6667, 0.1769], ["N", 0.3333, 0.1667, 0.1769], ["N", 0.5, 0.5, 0.1769], ["N", 0.6667, 0.8333, 0.1769], ["N", 0.5, 0.0, 0.1769], ["N", 0.6667, 0.3333, 0.1769], ["N", 0.8333, 0.6667, 0.1769], ["N", 0.8333, 0.1667, 0.1769], ["Ga", 0.0, 0.5, 0.218], ["Ga", 0.1667, 0.8333, 0.218], ["Ga", 0.0, 0.0, 0.218], ["Ga", 0.1667, 0.3333, 0.218], ["Ga", 0.3333, 0.6667, 0.218], ["Ga", 0.3333, 0.1667, 0.218], ["Ga", 0.5, 0.5, 0.218], ["Ga", 0.6667, 0.8333, 0.218], ["Ga", 0.5, 0.0, 0.218], ["Ga", 0.6667, 0.3333, 0.218], ["Ga", 0.8333, 0.6667, 0.218], ["Ga", 0.8333, 0.1667, 0.218], ["N", 0.1667, 0.6667, 0.2314], ["N", 0.3333, 1.0, 0.2314], ["N", 0.1667, 0.1667, 0.2314], ["N", 0.3333, 0.5, 0.2314], ["N", 0.5, 0.8333, 0.2314], ["N", 0.5, 0.3333, 0.2314], ["N", 0.6667, 0.6667, 0.2314], ["N", 0.8333, 1.0, 0.2314], ["N", 0.6667, 0.1667, 0.2314], ["N", 0.8333, 0.5, 0.2314], ["N", 0.0, 0.8333, 0.2314], ["N", 1.0, 0.3333, 0.2314], ["H", 0.3333, 1.0, 0.2528], ["H", 0.1667, 0.1667, 0.2528], ["H", 0.3333, 0.5, 0.2528], ["H", 0.5, 0.8333, 0.2528], ["H", 0.6667, 0.6667, 0.2528], ["H", 0.6667, 0.1667, 0.2528], ["H", 0.8333, 0.5, 0.2528], ["H", 0.0, 0.8333, 0.2528], ["H", 1.0, 0.3333, 0.2528], ["O", 0.493, 0.7169, 0.7611], ["Ti", 0.1044, 0.1188, 0.8441], ["O", 0.6329, 0.6195, 0.6806], ["O", 0.8112, 0.7174, 0.8558], ["O", 0.703, 0.8576, 0.9609], ["O", 0.2221, 0.3627, 0.7918], ["La", 0.7917, 0.2856, 0.8331], ["O", 0.158, 0.7436, 0.8481], ["O", 0.831, 0.1423, 0.6258], ["O", 0.3984, 0.1564, 0.7577], ["O", 0.8405, 0.6318, 0.9625], ["O", 0.8554, 0.8285, 0.7414], ["La", 0.685, 0.4838, 0.9277], ["O", 0.4907, 0.3079, 0.6711], ["O", 0.0347, 0.975, 0.8149], ["La", 0.3724, 0.0665, 0.7122], ["La", 0.6231, 0.6251, 0.73], ["O", 0.9843, 0.456, 0.6279], ["La", 0.6487, 0.1481, 0.899], ["La", 0.9396, 0.0444, 0.7102], ["O", 0.7425, 0.2166, 0.7571], ["O", 0.2007, 0.8559, 0.6897], ["O", 0.983, 0.1786, 0.8266], ["La", 0.509, 0.7991, 0.9332], ["O", 0.5741, 0.4866, 0.8258], ["La", 0.5092, 0.8924, 0.6684], ["O", 0.0761, 0.5887, 0.7441], ["Ti", 0.5055, 0.1839, 0.6452], ["La", 0.7676, 0.8151, 0.6493], ["O", 0.5539, 0.7335, 0.8417], ["O", 0.4564, 0.9341, 0.8992], ["O", 0.4949, 0.4928, 0.9564], ["O", 0.2324, 0.3121, 0.8504], ["La", 0.5624, 0.9572, 0.768], ["O", 0.1502, 0.4007, 0.9228], ["La", 0.1513, 0.6631, 0.6544], ["O", 0.1569, 0.7553, 0.9116], ["O", 0.1328, 0.8321, 0.9627], ["La", 0.7844, 0.9305, 0.8357], ["O", 0.0062, 0.4079, 0.8022], ["O", 0.7775, 0.7433, 0.7979], ["O", 0.3293, 0.6609, 0.6827], ["La", 0.1468, 0.9997, 0.656], ["O", 0.7584, 0.506, 0.7324], ["La", 0.9015, 0.9623, 0.9254], ["O", 0.0487, 0.0663, 0.7615], ["La", 0.3122, 0.9988, 0.9319], ["O", 0.7092, 0.3228, 0.959], ["Ti", 0.9472, 0.8898, 0.7768], ["Ti", 0.9766, 0.2914, 0.6418], ["La", 0.412, 0.842, 0.8513], ["O", 0.0486, 0.5515, 0.9651], ["O", 0.0114, 0.3907, 0.8568], ["O", 0.0694, 0.8256, 0.7727], ["La", 0.9964, 0.7332, 0.7202], ["O", 0.8435, 0.5214, 0.8115], ["O", 0.6591, 0.0479, 0.8521], ["La", 0.468, 0.2926, 0.8586], ["O", 0.5339, 0.1045, 0.6781], ["O", 0.1533, 0.3232, 0.63], ["La", 0.3845, 0.4706, 0.6639], ["O", 0.9506, 0.5584, 0.6863], ["O", 0.9126, 0.7447, 0.9156], ["O", 0.8162, 0.1179, 0.9205], ["O", 0.3231, 0.1752, 0.9629], ["O", 0.1427, 0.0564, 0.9157], ["La", 0.9039, 0.3807, 0.7195], ["La", 0.2905, 0.0338, 0.7997], ["O", 0.9753, 0.9792, 0.6267], ["Ti", 0.0094, 0.6764, 0.9391], ["O", 0.1667, 0.8387, 0.6272], ["O", 0.4722, 0.2259, 0.9079], ["O", 0.9779, 0.0164, 0.8703], ["O", 0.5013, 0.454, 0.7648], ["O", 0.1838, 0.122, 0.7039], ["La", 0.2967, 0.3023, 0.9274], ["O", 0.397, 0.6601, 0.8892], ["La", 0.0494, 0.8359, 0.8754], ["O", 0.6948, 0.3323, 0.8684], ["La", 0.2686, 0.2924, 0.7447], ["O", 0.6602, 0.3167, 0.6268], ["O", 0.5222, 0.4904, 0.8905], ["La", 0.7323, 0.4936, 0.6621], ["O", 0.4991, 0.0175, 0.6276], ["Ti", 0.7581, 0.6156, 0.8243], ["O", 0.9229, 0.4964, 0.9172], ["O", 0.364, 0.8714, 0.8003], ["La", 0.6302, 0.3494, 0.7733], ["La", 0.0981, 0.6447, 0.8006], ["O", 0.7202, 0.9337, 0.6849], ["O", 0.8396, 0.663, 0.6286], ["La", 0.1374, 0.5491, 0.8897], ["La", 0.9408, 0.3259, 0.9459], ["O", 0.6715, 0.7994, 0.9], ["O", 0.0298, 0.1641, 0.972], ["O", 0.5267, 0.202, 0.814], ["O", 0.4397, 0.9013, 0.7258], ["Ti", 0.5536, 0.6586, 0.8776], ["O", 0.2597, 0.5772, 0.8282], ["O", 0.9587, 0.2744, 0.6785], ["O", 0.4729, 0.9541, 0.9604], ["O", 0.0464, 0.2868, 0.7333], ["La", 0.9494, 0.2055, 0.7773], ["La", 0.4448, 0.5696, 0.8003], ["O", 0.3565, 0.685, 0.6294], ["O", 0.2503, 0.0736, 0.8488], ["O", 0.7624, 0.9854, 0.7893], ["O", 0.9382, 0.8651, 0.6822], ["Ti", 0.1331, 0.3877, 0.8286], ["La", 0.3032, 0.6505, 0.7287], ["O", 0.3443, 0.1578, 0.6266], ["O", 0.535, 0.5333, 0.628], ["O", 0.3779, 0.4836, 0.7156]]}, "structure_after_r2scan": {"lattice_angstrom": [[9.567, 5.524, 0.0], [-9.567, 5.524, 0.0], [0.0, 0.0, 47.658]], "sites_fractional": [["Ga", 0.9986, 0.4966, 0.5886], ["Ga", 0.1669, 0.8377, 0.5887], ["Ga", 0.0006, 0.9994, 0.5881], ["Ga", 0.1681, 0.3322, 0.5902], ["Ga", 0.3327, 0.6637, 0.5917], ["Ga", 0.3365, 0.1669, 0.5871], ["Ga", 0.5013, 0.5002, 0.5906], ["Ga", 0.6635, 0.8309, 0.5795], ["Ga", 0.4977, 0.0029, 0.5907], ["Ga", 0.6681, 0.3354, 0.5881], ["Ga", 0.8365, 0.6703, 0.5906], ["Ga", 0.8292, 0.163, 0.5879], ["N", 0.1664, 0.6664, 0.5765], ["N", 0.3347, 0.9995, 0.5743], ["N", 0.168, 0.1674, 0.5755], ["N", 0.3334, 0.4989, 0.5762], ["N", 0.4969, 0.8346, 0.576], ["N", 0.5025, 0.3364, 0.5748], ["N", 0.6678, 0.6656, 0.5747], ["N", 0.8324, 0.999, 0.5741], ["N", 0.6653, 0.1666, 0.5752], ["N", 0.8348, 0.5026, 0.5758], ["N", 0.9989, 0.8334, 0.5746], ["N", 1.0, 0.3301, 0.5754], ["Ga", 0.1667, 0.6667, 0.5353], ["Ga", 0.3334, 0.9998, 0.5342], ["Ga", 0.1673, 0.1677, 0.5346], ["Ga", 0.3332, 0.4997, 0.5353], ["Ga", 0.4962, 0.8336, 0.5341], ["Ga", 0.5004, 0.3341, 0.5344], ["Ga", 0.667, 0.6636, 0.5336], ["Ga", 0.8355, 0.002, 0.5331], ["Ga", 0.6659, 0.1666, 0.5345], ["Ga", 0.8338, 0.5006, 0.5348], ["Ga", 0.9998, 0.8328, 0.5344], ["Ga", 0.001, 0.3335, 0.5346], ["N", 0.0, 0.5, 0.5208], ["N", 0.1667, 0.8333, 0.5208], ["N", 0.0, 0.0, 0.5208], ["N", 0.1667, 0.3333, 0.5208], ["N", 0.3333, 0.6667, 0.5208], ["N", 0.3333, 0.1667, 0.5208], ["N", 0.5, 0.5, 0.5208], ["N", 0.6667, 0.8333, 0.5208], ["N", 0.5, 0.0, 0.5208], ["N", 0.6667, 0.3333, 0.5208], ["N", 0.8333, 0.6667, 0.5208], ["N", 0.8333, 0.1667, 0.5208], ["Ga", 0.0, 0.5, 0.4797], ["Ga", 0.1667, 0.8333, 0.4797], ["Ga", 0.0, 0.0, 0.4797], ["Ga", 0.1667, 0.3333, 0.4797], ["Ga", 0.3333, 0.6667, 0.4797], ["Ga", 0.3333, 0.1667, 0.4797], ["Ga", 0.5, 0.5, 0.4797], ["Ga", 0.6667, 0.8333, 0.4797], ["Ga", 0.5, 0.0, 0.4797], ["Ga", 0.6667, 0.3333, 0.4797], ["Ga", 0.8333, 0.6667, 0.4797], ["Ga", 0.8333, 0.1667, 0.4797], ["N", 0.1667, 0.6667, 0.4663], ["N", 0.3333, 1.0, 0.4663], ["N", 0.1667, 0.1667, 0.4663], ["N", 0.3333, 0.5, 0.4663], ["N", 0.5, 0.8333, 0.4663], ["N", 0.5, 0.3333, 0.4663], ["N", 0.6667, 0.6667, 0.4663], ["N", 0.8333, 1.0, 0.4663], ["N", 0.6667, 0.1667, 0.4663], ["N", 0.8333, 0.5, 0.4663], ["N", 0.0, 0.8333, 0.4663], ["N", 1.0, 0.3333, 0.4663], ["Ga", 0.1667, 0.6667, 0.4252], ["Ga", 0.3333, 1.0, 0.4252], ["Ga", 0.1667, 0.1667, 0.4252], ["Ga", 0.3333, 0.5, 0.4252], ["Ga", 0.5, 0.8333, 0.4252], ["Ga", 0.5, 0.3333, 0.4252], ["Ga", 0.6667, 0.6667, 0.4252], ["Ga", 0.8333, 1.0, 0.4252], ["Ga", 0.6667, 0.1667, 0.4252], ["Ga", 0.8333, 0.5, 0.4252], ["Ga", 0.0, 0.8333, 0.4252], ["Ga", 1.0, 0.3333, 0.4252], ["N", 0.0, 0.5, 0.4118], ["N", 0.1667, 0.8333, 0.4118], ["N", 0.0, 0.0, 0.4118], ["N", 0.1667, 0.3333, 0.4118], ["N", 0.3333, 0.6667, 0.4118], ["N", 0.3333, 0.1667, 0.4118], ["N", 0.5, 0.5, 0.4118], ["N", 0.6667, 0.8333, 0.4118], ["N", 0.5, 0.0, 0.4118], ["N", 0.6667, 0.3333, 0.4118], ["N", 0.8333, 0.6667, 0.4118], ["N", 0.8333, 0.1667, 0.4118], ["Ga", 0.0, 0.5, 0.3707], ["Ga", 0.1667, 0.8333, 0.3707], ["Ga", 0.0, 0.0, 0.3707], ["Ga", 0.1667, 0.3333, 0.3707], ["Ga", 0.3333, 0.6667, 0.3707], ["Ga", 0.3333, 0.1667, 0.3707], ["Ga", 0.5, 0.5, 0.3707], ["Ga", 0.6667, 0.8333, 0.3707], ["Ga", 0.5, 0.0, 0.3707], ["Ga", 0.6667, 0.3333, 0.3707], ["Ga", 0.8333, 0.6667, 0.3707], ["Ga", 0.8333, 0.1667, 0.3707], ["N", 0.1667, 0.6667, 0.3573], ["N", 0.3333, 1.0, 0.3573], ["N", 0.1667, 0.1667, 0.3573], ["N", 0.3333, 0.5, 0.3573], ["N", 0.5, 0.8333, 0.3573], ["N", 0.5, 0.3333, 0.3573], ["N", 0.6667, 0.6667, 0.3573], ["N", 0.8333, 1.0, 0.3573], ["N", 0.6667, 0.1667, 0.3573], ["N", 0.8333, 0.5, 0.3573], ["N", 0.0, 0.8333, 0.3573], ["N", 1.0, 0.3333, 0.3573], ["H", 0.3333, 1.0, 0.3359], ["H", 0.1667, 0.1667, 0.3359], ["H", 0.3333, 0.5, 0.3359], ["H", 0.5, 0.8333, 0.3359], ["H", 0.6667, 0.6667, 0.3359], ["H", 0.6667, 0.1667, 0.3359], ["H", 0.8333, 0.5, 0.3359], ["H", 0.0, 0.8333, 0.3359], ["H", 1.0, 0.3333, 0.3359], ["Ga", 0.006, 0.516, 0.0014], ["Ga", 0.1654, 0.8397, 0.9997], ["Ga", 0.0013, 0.0116, 0.0031], ["Ga", 0.1463, 0.314, 0.0005], ["Ga", 0.3302, 0.6641, 0.0062], ["Ga", 0.3366, 0.1718, 0.0], ["Ga", 0.501, 0.496, 0.9953], ["Ga", 0.6724, 0.8313, 0.9982], ["Ga", 0.4977, 0.997, 0.9984], ["Ga", 0.674, 0.3344, 0.9956], ["Ga", 0.8326, 0.665, 0.9992], ["Ga", 0.8429, 0.1622, 0.0034], ["N", 0.1724, 0.6784, 0.0153], ["N", 0.3351, 0.0031, 0.0132], ["N", 0.1701, 0.1679, 0.0159], ["N", 0.3249, 0.4902, 0.0102], ["N", 0.5023, 0.8299, 0.0126], ["N", 0.508, 0.3361, 0.012], ["N", 0.6629, 0.6623, 0.0122], ["N", 0.8299, 0.9941, 0.0159], ["N", 0.6703, 0.1633, 0.0113], ["N", 0.8334, 0.5001, 0.0139], ["N", 0.9968, 0.8386, 0.0131], ["N", 0.9982, 0.3418, 0.0145], ["Ga", 0.1662, 0.6684, 0.0557], ["Ga", 0.3334, 0.0006, 0.0539], ["Ga", 0.1678, 0.1666, 0.0558], ["Ga", 0.3332, 0.4968, 0.0538], ["Ga", 0.5025, 0.8351, 0.0543], ["Ga", 0.5023, 0.3344, 0.053], ["Ga", 0.6661, 0.6657, 0.0532], ["Ga", 0.8323, 0.9983, 0.0559], ["Ga", 0.6665, 0.1674, 0.0533], ["Ga", 0.8318, 0.4991, 0.0541], ["Ga", 0.9989, 0.8332, 0.0542], ["Ga", 0.0002, 0.3354, 0.0552], ["N", 0.0, 0.5, 0.0679], ["N", 0.1667, 0.8333, 0.0679], ["N", 0.0, 0.0, 0.0679], ["N", 0.1667, 0.3333, 0.0679], ["N", 0.3333, 0.6667, 0.0679], ["N", 0.3333, 0.1667, 0.0679], ["N", 0.5, 0.5, 0.0679], ["N", 0.6667, 0.8333, 0.0679], ["N", 0.5, 0.0, 0.0679], ["N", 0.6667, 0.3333, 0.0679], ["N", 0.8333, 0.6667, 0.0679], ["N", 0.8333, 0.1667, 0.0679], ["Ga", 0.0, 0.5, 0.109], ["Ga", 0.1667, 0.8333, 0.109], ["Ga", 0.0, 0.0, 0.109], ["Ga", 0.1667, 0.3333, 0.109], ["Ga", 0.3333, 0.6667, 0.109], ["Ga", 0.3333, 0.1667, 0.109], ["Ga", 0.5, 0.5, 0.109], ["Ga", 0.6667, 0.8333, 0.109], ["Ga", 0.5, 0.0, 0.109], ["Ga", 0.6667, 0.3333, 0.109], ["Ga", 0.8333, 0.6667, 0.109], ["Ga", 0.8333, 0.1667, 0.109], ["N", 0.1667, 0.6667, 0.1224], ["N", 0.3333, 1.0, 0.1224], ["N", 0.1667, 0.1667, 0.1224], ["N", 0.3333, 0.5, 0.1224], ["N", 0.5, 0.8333, 0.1224], ["N", 0.5, 0.3333, 0.1224], ["N", 0.6667, 0.6667, 0.1224], ["N", 0.8333, 1.0, 0.1224], ["N", 0.6667, 0.1667, 0.1224], ["N", 0.8333, 0.5, 0.1224], ["N", 0.0, 0.8333, 0.1224], ["N", 1.0, 0.3333, 0.1224], ["Ga", 0.1667, 0.6667, 0.1635], ["Ga", 0.3333, 1.0, 0.1635], ["Ga", 0.1667, 0.1667, 0.1635], ["Ga", 0.3333, 0.5, 0.1635], ["Ga", 0.5, 0.8333, 0.1635], ["Ga", 0.5, 0.3333, 0.1635], ["Ga", 0.6667, 0.6667, 0.1635], ["Ga", 0.8333, 1.0, 0.1635], ["Ga", 0.6667, 0.1667, 0.1635], ["Ga", 0.8333, 0.5, 0.1635], ["Ga", 0.0, 0.8333, 0.1635], ["Ga", 1.0, 0.3333, 0.1635], ["N", 0.0, 0.5, 0.1769], ["N", 0.1667, 0.8333, 0.1769], ["N", 0.0, 0.0, 0.1769], ["N", 0.1667, 0.3333, 0.1769], ["N", 0.3333, 0.6667, 0.1769], ["N", 0.3333, 0.1667, 0.1769], ["N", 0.5, 0.5, 0.1769], ["N", 0.6667, 0.8333, 0.1769], ["N", 0.5, 0.0, 0.1769], ["N", 0.6667, 0.3333, 0.1769], ["N", 0.8333, 0.6667, 0.1769], ["N", 0.8333, 0.1667, 0.1769], ["Ga", 0.0, 0.5, 0.218], ["Ga", 0.1667, 0.8333, 0.218], ["Ga", 0.0, 0.0, 0.218], ["Ga", 0.1667, 0.3333, 0.218], ["Ga", 0.3333, 0.6667, 0.218], ["Ga", 0.3333, 0.1667, 0.218], ["Ga", 0.5, 0.5, 0.218], ["Ga", 0.6667, 0.8333, 0.218], ["Ga", 0.5, 0.0, 0.218], ["Ga", 0.6667, 0.3333, 0.218], ["Ga", 0.8333, 0.6667, 0.218], ["Ga", 0.8333, 0.1667, 0.218], ["N", 0.1667, 0.6667, 0.2314], ["N", 0.3333, 1.0, 0.2314], ["N", 0.1667, 0.1667, 0.2314], ["N", 0.3333, 0.5, 0.2314], ["N", 0.5, 0.8333, 0.2314], ["N", 0.5, 0.3333, 0.2314], ["N", 0.6667, 0.6667, 0.2314], ["N", 0.8333, 1.0, 0.2314], ["N", 0.6667, 0.1667, 0.2314], ["N", 0.8333, 0.5, 0.2314], ["N", 0.0, 0.8333, 0.2314], ["N", 1.0, 0.3333, 0.2314], ["H", 0.3333, 1.0, 0.2528], ["H", 0.1667, 0.1667, 0.2528], ["H", 0.3333, 0.5, 0.2528], ["H", 0.5, 0.8333, 0.2528], ["H", 0.6667, 0.6667, 0.2528], ["H", 0.6667, 0.1667, 0.2528], ["H", 0.8333, 0.5, 0.2528], ["H", 0.0, 0.8333, 0.2528], ["H", 1.0, 0.3333, 0.2528], ["O", 0.4938, 0.7511, 0.7599], ["Ti", 0.1058, 0.1679, 0.8441], ["O", 0.6227, 0.6507, 0.6788], ["O", 0.8457, 0.767, 0.8527], ["O", 0.7123, 0.8633, 0.961], ["O", 0.2231, 0.4067, 0.7922], ["La", 0.7945, 0.331, 0.8332], ["O", 0.1744, 0.8254, 0.8395], ["O", 0.8329, 0.1501, 0.6263], ["O", 0.4017, 0.1891, 0.7567], ["O", 0.8417, 0.6424, 0.962], ["O", 0.8585, 0.8635, 0.7412], ["La", 0.6835, 0.511, 0.9263], ["O", 0.4772, 0.3069, 0.6712], ["O", 0.0356, 0.0315, 0.8132], ["La", 0.3818, 0.1075, 0.7109], ["La", 0.6238, 0.6638, 0.7295], ["O", 0.9902, 0.4683, 0.6275], ["La", 0.6449, 0.1892, 0.8976], ["La", 0.9517, 0.0845, 0.7109], ["O", 0.7479, 0.2537, 0.7548], ["O", 0.2065, 0.8915, 0.6883], ["O", 0.9795, 0.2266, 0.8281], ["La", 0.5498, 0.8659, 0.9292], ["O", 0.5763, 0.553, 0.833], ["La", 0.5145, 0.9166, 0.6743], ["O", 0.0721, 0.6256, 0.7435], ["Ti", 0.5131, 0.1957, 0.6453], ["La", 0.7803, 0.8545, 0.6505], ["O", 0.5568, 0.78, 0.8407], ["O", 0.4548, 0.9752, 0.8973], ["O", 0.4968, 0.4941, 0.9571], ["O", 0.2315, 0.3616, 0.8509], ["La", 0.5678, 0.9942, 0.7659], ["O", 0.132, 0.3886, 0.9212], ["La", 0.1452, 0.6851, 0.6544], ["O", 0.1552, 0.7698, 0.9094], ["O", 0.1337, 0.8363, 0.9623], ["La", 0.7895, 0.9736, 0.8363], ["O", 0.0072, 0.4504, 0.8015], ["O", 0.7782, 0.7852, 0.7975], ["O", 0.3192, 0.6839, 0.6832], ["La", 0.1584, 0.0326, 0.6559], ["O", 0.7531, 0.5402, 0.7292], ["La", 0.9054, 0.9795, 0.9244], ["O", 0.0483, 0.1068, 0.7594], ["La", 0.3087, 0.0103, 0.9322], ["O", 0.7014, 0.3324, 0.9577], ["Ti", 0.9481, 0.9306, 0.7764], ["Ti", 0.9791, 0.3044, 0.6416], ["La", 0.414, 0.8808, 0.8496], ["O", 0.05, 0.5515, 0.9646], ["O", 0.0167, 0.4513, 0.8559], ["O", 0.0711, 0.8675, 0.7725], ["La", 0.9952, 0.7666, 0.7192], ["O", 0.8302, 0.5516, 0.8078], ["O", 0.6605, 0.0933, 0.852], ["La", 0.4679, 0.3343, 0.8576], ["O", 0.5585, 0.137, 0.679], ["O", 0.1524, 0.3275, 0.6298], ["La", 0.375, 0.5041, 0.6629], ["O", 0.9456, 0.5862, 0.6848], ["O", 0.9141, 0.7621, 0.9153], ["O", 0.7699, 0.0994, 0.9229], ["O", 0.3054, 0.181, 0.9634], ["O", 0.1416, 0.0661, 0.9149], ["La", 0.9048, 0.4119, 0.7183], ["La", 0.2917, 0.0672, 0.8005], ["O", 0.9841, 0.9993, 0.6258], ["Ti", 0.0066, 0.689, 0.9368], ["O", 0.1641, 0.8566, 0.6264], ["O", 0.4648, 0.2513, 0.908], ["O", 0.9834, 0.0598, 0.8706], ["O", 0.5071, 0.4935, 0.766], ["O", 0.1912, 0.1575, 0.7033], ["La", 0.3033, 0.3203, 0.9267], ["O", 0.4096, 0.7021, 0.8893], ["La", 0.0656, 0.8818, 0.8739], ["O", 0.6953, 0.3795, 0.869], ["La", 0.2742, 0.3288, 0.7455], ["O", 0.6648, 0.3332, 0.6273], ["O", 0.5135, 0.5179, 0.8923], ["La", 0.7131, 0.5136, 0.6627], ["O", 0.5013, 0.0236, 0.6289], ["Ti", 0.7626, 0.6578, 0.8235], ["O", 0.9225, 0.5106, 0.917], ["O", 0.3801, 0.9173, 0.7977], ["La", 0.6348, 0.3844, 0.7712], ["La", 0.0948, 0.6857, 0.7986], ["O", 0.7281, 0.9601, 0.688], ["O", 0.8293, 0.6795, 0.6286], ["La", 0.1526, 0.5638, 0.8922], ["La", 0.9253, 0.3323, 0.9443], ["O", 0.6882, 0.8219, 0.8951], ["O", 0.9973, 0.1724, 0.9741], ["O", 0.528, 0.2536, 0.8138], ["O", 0.4433, 0.9289, 0.723], ["Ti", 0.5526, 0.6843, 0.875], ["O", 0.2633, 0.6249, 0.828], ["O", 0.9658, 0.2949, 0.6783], ["O", 0.466, 0.9645, 0.9611], ["O", 0.0583, 0.3381, 0.7338], ["La", 0.9542, 0.2457, 0.7776], ["La", 0.449, 0.6141, 0.8004], ["O", 0.3388, 0.6671, 0.6295], ["O", 0.2519, 0.1234, 0.8478], ["O", 0.7654, 0.0278, 0.7892], ["O", 0.9459, 0.8998, 0.682], ["Ti", 0.1357, 0.4359, 0.8277], ["La", 0.2963, 0.6734, 0.7295], ["O", 0.3528, 0.1653, 0.6252], ["O", 0.5222, 0.5224, 0.6279], ["O", 0.379, 0.5141, 0.7153]]}, "definitions": "The barrier for holes is the channel's valence edge less the insulator's, and that for electrons is the insulator's conduction edge less the channel's. By our own rule, the glass's valence edge passes over one filled level for every 20 anions, which in oxides usually puts it 0.2 to 0.7 eV under the highest, and with nitrogen can put it further. Its conduction edge passes over up to as many empty levels that are spread over fewer than ten atoms.", "run_times": ["r²SCAN and HSE06 on the channel's crystal (4 atoms): 11 s on 16 vCPUs (Intel Xeon).", "melt, quench and vibrations of the glass with PET-MAD, 6 runs (91 atoms): 893 to 1,368 s each on 4 vCPUs (AMD EPYC, Intel Xeon).", "r²SCAN relaxation of the glass in the DFT code, 6 runs (91 atoms): 183 to 804 s each on 16 vCPUs (AMD EPYC, Intel Xeon).", "levels of the glass in the DFT code, once with HSE06 and twice with dielectric-dependent PBE0, 6 runs (91 atoms): 216 to 385 s each on 16 vCPUs (AMD EPYC).", "melt and quench of the insulator on the channel with PET-MAD, 10 runs (281 atoms): 567 to 2,138 s each on 16 vCPUs (AMD EPYC, Intel Xeon).", "r²SCAN relaxation of the stack in the DFT code, 10 runs (371 atoms): 647 to 1,999 s each on 16 vCPUs (AMD EPYC, Intel Xeon)."]}